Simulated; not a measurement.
{"formula": "LiCuNp2O2Se2", "space_group": "P-4m2", "property": "electric field gradients and quadrupole couplings", "method": {"name": "r²SCAN", "program": "dft", "known_error": "In our tests on 74 crystals, none a known magnet or with a U, 83 quadrupole couplings lay typically 10% from the measured ones, but small ones can be far off, and in four salts with nearly degenerate d orbitals Fe's Mössbauer splittings were mostly 1.6 to 3 times too large."}, "notes": ["The gradients are for atoms at rest. Vzz is the tensor's principal value of largest size. A coupling is the size of eQVzz/h, for the isotope's tabulated quadrupole moment Q (Stone, IAEA, INDC(NDS)-0833, 2021). A site's number counts its element's sites in the structure's order.", "Spin–orbit coupling is left out, which can move the gradients at and beside Np. In our tests it moved some heavy elements' by next to nothing, and Bi's in Bi₂Se₃ by over half.", "The gradients are those of the magnetic state, whose order, uneven filling of the orbitals or slight distortion can give a site a gradient or an asymmetry that the structure's symmetry forbids. Where it makes a site's atoms differ, the largest is given. An NQR line leaves out the hyperfine field of that order, which would split it.", "The remaining notes are on the crystal's structure and ground state.", "A partly filled 5f shell has several states in r²SCAN, and a calculation can end in one that is up to 0.1 eV per atom above the lowest, with another gap and another ranking of the magnetic orders.", "The ground state's moments on neptunium are the spins alone, without the orbital moments that spin–orbit coupling brings. The real moments on neptunium, and their order, may be quite different, or they may vanish.", "r²SCAN puts the filled 5f levels of neptunium too high and the empty ones too low, so the real gap may be much wider than r²SCAN's.", "r²SCAN can choose the wrong magnetic order, or give one to a crystal that really has none."], "caution": "Some of these results are doubtful; see the notes after them.", "values": {"sites": {"Li": {"Vzz_1e21_V_per_m2": 0.0}, "Cu": {"Vzz_1e21_V_per_m2": -0.47, "asymmetry": 0.18, "Vzz_axis": "along c", "isotope": "63Cu", "quadrupole_coupling_size_MHz": 2.52, "highest_NQR_line_MHz": 1.27}, "Np": {"Vzz_1e21_V_per_m2": null}, "O1": {"Vzz_1e21_V_per_m2": 1.22, "asymmetry": 0.2, "isotope": "17O", "quadrupole_coupling_size_MHz": 0.754, "highest_NQR_line_MHz": 0.224}, "O2": {"Vzz_1e21_V_per_m2": -0.46, "asymmetry": 0.89, "isotope": "17O", "quadrupole_coupling_size_MHz": 0.286, "highest_NQR_line_MHz": 0.077}, "Se": {"Vzz_1e21_V_per_m2": -7.64, "asymmetry": 0.87}}}, "structure": {"cell": {"a": 3.973, "c": 8.763}, "sites": [["Li", "1a", 0, 0, 0], ["Cu", "1b", 0.5, 0.5, 0], ["Np", "2g", 0, 0.5, 0.3574], ["O", "1c", 0.5, 0.5, 0.5], ["O", "1d", 0, 0, 0.5], ["Se", "2g", 0, 0.5, 0.8275]], "relaxed_in": "r²SCAN", "starting_structure": "a calculated one from the Open Quantum Materials Database"}, "ground_state": {"method": "r²SCAN", "program": "dft", "energy_above_hull_meV_per_atom": 70, "magnetic_order": "antiferromagnetic"}, "notes_on_the_results": {"notes": ["In 10²¹ V/m², Vzz comes out as +22.2 (asymmetry 0.05) at Np. That isn't given as a value, since the f shell may be partly filled, and this calculation can't be relied on for which of its orbitals are filled.", "By Löwdin's projections, Cu's d orbitals hold 9.84 electrons, and dxy + dx²−y² − (dxz + dyz)/2 − dz² is +0.01, with z along the axis of Vzz. These counts move charge from anions to cations, so they compare only between sites with like neighbours, and to about 0.03 electron. A positive imbalance makes Vzz more positive, but uneven p orbitals, which aren't counted, often outweigh it.", "At Li, Vzz is under 0.005 in size, and is counted as zero.", "Where the asymmetry is near 1, Vzz's sign and axis say little."]}, "run_times": {"this_property": ["r²SCAN single point with electric field gradients (16 atoms, 150 k-points, spin-polarised): 2.8 min on 16 vCPUs (Intel Xeon).", "r²SCAN single point (16 atoms, 150 k-points, spin-polarised): 2.5 min on 16 vCPUs (Intel Xeon).", "Together these used 84 vCPU-minutes."]}}